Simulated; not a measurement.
{"formula": "Na4In3AsS8", "space_group": "R-3m", "property": "refractive index and optical absorption", "method": {"name": "r²SCAN by independent particles, moved to HSE06's gap, without excitons, local fields, phonons or spin–orbit coupling", "program": "dft", "known_error": "In our tests on 54 crystals with direct gaps over 1.2 eV, it missed the refractive index measured below the gap by 3% on average, while Abbe numbers were about a quarter too high, and absorption near the edge was often only half the measured."}, "notes": ["The onsets share the error of HSE06's gap. In our tests on 150 semiconductors to which it gave 1 to 4 eV, HSE06 missed the measured gap by 0.3 eV on average, and was up to about 1 eV too narrow in ionic ones.", "Coordinates of k are in the reciprocal axes of the conventional cell.", "The remaining notes are on the crystal's structure and ground state.", "The gap in r²SCAN is typically 20 to 30% too narrow, by our tests."], "caution": "Some of these results are doubtful; see the notes after them.", "values": {"refractive_index_at_long_wavelengths": 2.57, "electronic_permittivity": 6.62, "refractive_index_at_589_nm": 2.8, "refractive_index_at_589_nm_by_polarisation": {"across c": 2.89, "along c": 2.62}, "birefringence_at_long_wavelengths": 0.176, "birefringence_at_589_nm": 0.264, "abbe_number": null, "onset_of_direct_absorption_at_1_per_μm_eV": 2.76, "onset_above_band_gap_eV": 0.59, "onset_of_direct_absorption_at_10_per_μm_eV": 2.95, "direct_absorption_at_589_nm_per_μm": 0, "efficiency_of_an_ideal_solar_cell_0.5_μm_thick_by_direct_absorption_percent": 5.7}, "structure": {"cell": {"a": 7.607, "c": 19.915}, "sites": [["Na", "3a", 0, 0, 0], ["Na", "9e", 0.5, 0, 0], ["In", "9d", 0.5, 0, 0.5], ["As", "3b", 0, 0, 0.5], ["S", "6c", 0, 0, 0.2398], ["S", "18h", 0.1652, 0.8348, 0.5733]], "relaxed_in": "r²SCAN", "starting_structure": "a calculated one from the Alexandria database"}, "ground_state": {"method": "r²SCAN", "program": "dft", "energy_above_hull_meV_per_atom": 35, "magnetic_order": "none"}, "notes_on_the_results": {"notes": ["Every transition is moved up by 0.44 eV, which makes the least direct gap 2.76 eV, as in HSE06. The band gap in HSE06 is 2.17 eV, and without phonons nothing is absorbed between the two. The calculated cell is nearly 4 copies of a smaller one, whose bands it folds together, so the least direct gap here may be an indirect gap of that smaller cell.", "The transition across r²SCAN's least direct gap, at the zone-boundary point k = (0.5, 0, 0.5) in this cell's folded zone, is allowed: its Kane energy 2|p|²/m is 1.84 eV, as a mean over polarisations (2.7 across c and 0.22 along c).", "Some polarisation reaches 1 per μm at 2.76 eV, and at 2.87 eV all of them do, a spread of 0.11 eV. By axis, it is first reached at 2.76 eV across c and 2.87 eV along c.", "Up to 10 eV, the mean ε₂, smoothed by 0.1 eV, has peaks of 11 at 4.5 eV and 7.0 at 8.2 eV.", "The mean index rises by 0.2489 from 656 to 486 nm, for an Abbe number of 7.2, which doesn't count, since with phonons the crystal would absorb some of that light across its indirect gap.", "Sunlight (AM1.5G) offers 11.2 mA/cm² above the band gap of 2.17 eV, of which a film 500 nm thick on a mirror, with no reflection at its front, absorbs 3.4 by direct transitions. With only the radiative loss of a perfect absorber with that gap, a film's efficiency would be 5.7%."]}, "run_times": {"this_property": ["HSE06 single point with band energies (16 atoms, 3×3×3 k-mesh, bands at 4 k-points): 25 s on 16 vCPUs (Intel Xeon).", "r²SCAN single point with independent-particle optics (16 atoms, 4×4×4 k-mesh, 133 bands, k·p interpolation between the k-points): 69 s on 4 vCPUs (Intel Xeon).", "r²SCAN single point with independent-particle optics (16 atoms, 4×4×4 k-mesh, 1 k-point for the optics, 27 empty bands): 24 s on 4 vCPUs (Intel Xeon).", "Together these used 13 vCPU-minutes."]}}